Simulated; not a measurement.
{"step": "Hf(N(CH3)2)4(NH2)* → Hf(N(CH3)2)3(NH2)* + N(CH3)2*", "face": "HfN(100)", "about": "Part of a network of reactions for the thermal atomic layer deposition of HfN on itself. The slab was cut from the crystal at rev-vdW-DF2's lattice (a = 4.529 Å), and is 6.9 Å thick, with its lowest 50% of atoms held and Hf and N outermost. In rev-vdW-DF2 it had the lowest surface energy of 6 endings with the film's own formula, of 6 low-index faces that aren't polar, each in its smallest cell. In rev-vdW-DF2's tests of this slab with Cl, CO and an adatom, a finer k-mesh than the energies' moved an energy of adsorption by up to 0.02 eV (1.1%), a wider cell (where the site was the same) by 0.01 eV (0.6%), and more held layers by 0.07 eV (3.0%), where the percentages are of those energies' mean size. Its low work function can bring the program's warning of density in the vacuum, but 7.5 Å more vacuum moved the energies of NH₃, NH₂ and Br by at most 0.001 eV (0.1% of their binding). Vibrations are taken on a rigid slab, so by the reduced mass the stretch of a bond to one of its N, other than H's, can be a quarter or more too low.", "method": "Plane-wave PAW DFT in our DFT code. rev-vdW-DF2 made the structures and vibrations, from starts that learned potentials proposed, and r²SCAN+rVV10, optB88-vdW and RPBE are single points on those structures. optB88-vdW is close kin to rev-vdW-DF2, so their agreement shows little, and RPBE has no dispersion, so it binds large fragments too weakly. A star marks what is adsorbed. Each fragment is alone in its cell on a clean face, where a film that grows is crowded and rough. Energies are electronic, with no zero-point energy unless they say so. The slab is Hf60N60, with its lowest 60 atoms held, in a cell of 1.54 nm² by 27.5 Å, with a dipole correction. Its k-mesh is 2×2 shifted for structures and 3×3 shifted for energies, which are extrapolated from a Gaussian smearing of 0.2 eV. Each energy had a search for lower electronic states. rev-vdW-DF2's also tested for a magnet, and the other methods have spin only where it found one. Wavenumbers are with the slab held still, so by the reduced mass the stretch of a bond to one of its atoms is too low, by up to about half where that atom is much the lighter. Reactants and products are each at their lowest found, and apart, from runs that aren't among those timed here. Atoms count as bonded within 1.22 times the sum of their covalent radii plus 0.1 Å, and hollows of different stacking aren't told apart.", "search": "The learned potential PET-MAD began 18 scans and 40 guesses with the bonds half made, and refined the lowest, which it also tried at 24 other places. Another learned potential climbed from 32 copies of the lowest tops. DFT tried 1 of the lowest paths, and a lower one may exist. Moves between sites and conformers are taken to be faster than the step. One calculator jumped between all these structures, which is the likely cause of any warning on its trajectory's energy.", "known_errors": ["Against 15 barriers of small molecules on Ru, Rh, Ir and NiAl, derived from measurements (three are those of functionals that match molecular beams, one of them RPBE), the mean absolute error was 0.41 eV (46% of the mean size) in rev-vdW-DF2, 0.50 (55%) in r²SCAN+rVV10, 0.35 (39%) in optB88-vdW and 0.16 (18%) in RPBE. On average rev-vdW-DF2 put the 7 from the gas 0.56 eV (77%) too low, the 5 splittings on the surface 0.29 eV (31%) too low and the 3 recombinations 0.28 eV (22%) too high. In rev-vdW-DF2, 29 differences between them of over 0.2 eV (0.87 on average) were 58% off, and 86% had the right sign. So rev-vdW-DF2 missed our pass mark (0.2 eV and 25%, with differences under 50% off and 85% right in sign). RPBE met it. Trends between faces are barely tested. No measured case had a halogen, a precursor or a large ligand, or was on Mo or a silicide.", "In all 26 whole reactions that were checked against tabulated enthalpies (of metal halides, carbonyls and RuO₄), all four methods put the way from the gaseous precursor to the film too far uphill, by a mean 1.6 to 1.9 eV a molecule (47% to 57% of the mean size). Their spread doesn't show this error, and how it's shared among the steps is unknown.", "A random 162 steps were searched again on PET-MAD alone, about three times as hard and from another seed. In rev-vdW-DF2 its top was over 0.1 eV lower (about 14% of a typical barrier) in 24, and that much higher in 11. Only 10 of the lower ones were converged saddles that lead to the products, and those were at most 0.5 eV lower.", "As a test of the program alone, VASP made r²SCAN+rVV10 single points on the same structures for 1099 steps of smaller fragments without spin. Its barriers differed from our DFT code's by a mean 0.004 eV (0.6% of their mean size), and by at most 0.03."], "outcome": "The top is a saddle that was converged on DFT's forces, with a negative curvature along its mode. DFT relaxations from its two sides gave the structures before and after it. Those could stop at 0.05 eV/Å, so either may be a shelf and no true minimum.", "top_above_the_reactants_eV": {"rev-vdW-DF2": 0.67, "r²SCAN+rVV10": 0.73, "optB88-vdW": 0.68, "RPBE": 0.55, "range": "0.18 eV, 27% of their mean size (0.06 eV without RPBE)"}, "reaction_energy_eV": {"rev-vdW-DF2": -0.4, "r²SCAN+rVV10": -0.4, "optB88-vdW": -0.41, "RPBE": -0.89, "range": "0.49 eV, 93% of their mean size (0.01 eV without RPBE)", "signs": "agree"}, "rates": {"about": "By transition-state theory, at kT/h over the highest in free energy of the top and the two sides, with no tunnelling, diffusion or count of equivalent paths. Where two fragments meet, a constant is per site, and is to be multiplied by both coverages. The adsorbate's atoms vibrate harmonically on a rigid slab, with imaginary modes and those under 50 cm⁻¹ raised to that, which understates the entropy of what is loosely bound.", "°C": [200, 300, 400], "forward": {"rev-vdW-DF2_zero_point_change_to_the_top_eV": -0.08, "rev-vdW-DF2_prefactor_over_the_top_at_300_°C_per_s": "1.4e+13", "log10_rate_constant_per_s": {"rev-vdW-DF2": [6.8, 8.0, 8.8], "r²SCAN+rVV10": [6.2, 7.5, 8.3], "optB88-vdW": [6.7, 7.9, 8.7], "RPBE": [8.1, 9.1, 9.7], "range": [1.9, 1.6, 1.4], "range_without_RPBE": [0.6, 0.5, 0.5]}}, "backward": {"rev-vdW-DF2_zero_point_change_to_the_top_eV": 0.03, "rev-vdW-DF2_prefactor_over_the_top_at_300_°C_per_s": "2.2e+11", "log10_rate_constant_per_s": {"rev-vdW-DF2": [-0.3, 1.7, 3.1], "r²SCAN+rVV10": [-1.0, 1.2, 2.7], "optB88-vdW": [-0.5, 1.5, 3.0], "RPBE": [-4.3, -1.6, 0.3], "range": [4.0, 3.3, 2.8], "range_without_RPBE": [0.7, 0.5, 0.4]}}}, "in_rev-vdW-DF2": {"apart": {"Hf(N(CH3)2)4(NH2)*": "Hf to 4 Hf and 1 N; N to 1 Hf (×4)", "Hf(N(CH3)2)3(NH2)*": "Hf to 4 Hf and 1 N; N to 1 Hf (×3)", "N(CH3)2*": "N to 1 Hf"}, "along_the_path": {"before": {"eV_against_the_top_on_the_structures_mesh": -0.52, "parting_Hf1–N6_Å": 2.44, "bonded": "Hf to 4 Hf and 1 N; N to 1 Hf (×4)"}, "top": {"eV_against_the_top_on_the_structures_mesh": 0.0, "parting_Hf1–N6_Å": 3.88, "bonded": "Hf to 4 Hf and 1 N; N to 1 Hf (×4)"}, "after": {"eV_against_the_top_on_the_structures_mesh": -0.65, "parting_Hf1–N6_Å": 5.29, "bonded": "Hf to 4 Hf and 1 N; N to 1 Hf (×4)"}}, "at_the_top": {"bonds_to_the_slab_Å": {"Hf1–N(s)": [2.35], "Hf1–Hf(s)": [3.09, 3.29, 3.41, 3.64], "N6–Hf(s)": [2.32], "N24–Hf(s)": [2.36], "N33–Hf(s)": [2.31], "N38–Hf(s)": [2.28]}, "own_bonds_Å": {"C2–N6": 1.46, "N6–C7": 1.46, "Hf1–C11": 2.86, "Hf1–N15": 2.08, "C11–N15": 1.45, "N15–C16": 1.44, "Hf1–N24": 2.17, "C20–N24": 1.47, "N24–C25": 1.47, "Hf1–N33": 2.25, "C29–N33": 1.47, "N33–C34": 1.47, "Hf1–N38": 2.22}, "bader_charge_e": -1.17, "bader_charges_e": {"Hf1": 2.16, "C2": 0.34, "N6": -1.15, "C7": 0.3, "C11": 0.32, "N15": -1.16, "C16": 0.37, "C20": 0.29, "N24": -1.2, "C25": 0.29, "C29": 0.32, "N33": -1.22, "C34": 0.29, "N38": -1.32}, "work_function_eV": {"clean": 2.87, "with_it": 2.55}, "d_band_centre_of_the_bonded_atoms_when_clean_eV": 1.44, "largest_move_of_a_slab_atom_Å": 0.25, "wavenumbers_cm-1": "119i 55 60 67 84 95 104 109 119 126 128 131 156 165 180 187 195 204 217 224 228 230 235 246 252 254 273 286 294 306 311 339 339 351 388 414 430 445 458 471 481 496 509 630 701 891 900 904 929 1010 1014 1018 1053 1055 1061 1062 1063 1082 1091 1098 1106 1111 1113 1115 1151 1175 1192 1196 1235 1357 1361 1367 1383 1386 1392 1395 1395 1400 1405 1410 1417 1422 1426 1427 1431 1432 1436 1443 1446 1449 1456 1465 1470 1501 2767 2776 2782 2782 2805 2818 2826 2837 2844 2857 2858 2862 2888 2899 2900 2904 2908 2911 2924 2987 3007 3008 3028 3041 3341 3441", "structure_Å": "Hf1 0.00 0.00 2.42; C2 -2.39 -3.96 2.77; H3 -1.59 -4.53 2.27; H4 -2.05 -3.77 3.81; H5 -3.27 -4.65 2.86; N6 -2.72 -2.74 2.06; C7 -3.80 -2.10 2.81; H8 -4.21 -1.24 2.26; H9 -3.50 -1.75 3.83; H10 -4.65 -2.80 2.98; C11 -0.95 -1.05 4.91; H12 -0.49 -1.80 5.59; H13 -1.32 -1.62 4.03; H14 -1.84 -0.64 5.42; N15 -0.02 -0.01 4.50; C16 0.49 0.70 5.64; H17 1.20 1.48 5.34; H18 1.01 0.03 6.36; H19 -0.33 1.20 6.21; C20 2.36 2.15 2.77; H21 2.45 2.07 3.87; H22 2.70 3.16 2.48; H23 3.05 1.41 2.32; N24 0.99 1.92 2.30; C25 0.17 3.02 2.83; H26 -0.87 2.96 2.47; H27 0.18 3.05 3.93; H28 0.58 4.00 2.48; C29 1.09 -2.93 2.92; H30 1.06 -2.86 4.02; H31 0.10 -3.22 2.55; H32 1.80 -3.75 2.66; N33 1.51 -1.66 2.32; C34 2.78 -1.30 2.99; H35 3.51 -2.14 2.89; H36 2.63 -1.09 4.06; H37 3.24 -0.42 2.51; N38 -2.12 0.62 2.28; H39 -2.81 -0.06 2.59; H40 -2.29 1.45 2.87; Hf(s) -1.57 -2.31 0.09; Hf(s) 0.88 1.64 -0.04; Hf(s) 1.64 -1.53 0.02; Hf(s) -2.26 0.87 0.02; N(s) -0.31 -0.34 0.12"}}, "notes": ["Whatever has over nine atoms other than H is in a wider cell than the rest. Each energy is taken against its own cell's clean slab."], "run_times": ["a search for a fragment's poses with the learned potential PET-MAD (160 atoms): 1,890 s on 16 vCPUs (AMD EPYC).", "a search for a step's saddles with the learned potential PET-MAD (160 atoms): 3,282 s on 16 vCPUs (Intel Xeon).", "rev-vdW-DF2 search for a saddle and its ends in our DFT code, with the learned potential PET-MAD choosing the steps (160 atoms): 3,068 s on 16 vCPUs (AMD EPYC).", "rev-vdW-DF2 relaxation of a slab in our DFT code (120 atoms): 125 s on 16 vCPUs (AMD EPYC).", "a run of our DFT code that needed more memory, 2 runs (120 to 160 atoms): 345 to 428 s each on 16 vCPUs (AMD EPYC, Intel Xeon).", "rev-vdW-DF2 single point on a slab in our DFT code, with a search for lower electronic states, 2 runs (120 to 160 atoms): 1,102 to 1,182 s each on 32 vCPUs (Intel Xeon).", "r²SCAN+rVV10 single point on a slab in our DFT code, with a search for lower electronic states, 2 runs (120 to 160 atoms): 924 to 994 s each on 16 vCPUs (Intel Xeon).", "optB88-vdW single point on a slab in our DFT code, with a search for lower electronic states, 2 runs (120 to 160 atoms): 323 to 658 s each on 16 vCPUs (Intel Xeon).", "RPBE single point on a slab in our DFT code, with a search for lower electronic states, 2 runs (120 to 160 atoms): 226 to 390 s each on 16 vCPUs (Intel Xeon).", "rev-vdW-DF2 single point on a slab in our DFT code, with a search for lower electronic states (120 atoms): 122 s on 16 vCPUs (AMD EPYC).", "searches for saddles and their ends with a learned potential, and not DFT (160 atoms): 38 s on one shared H100.", "rev-vdW-DF2 force constants of an adsorbate by finite differences in our DFT code, 7 runs (160 atoms): 1,566 to 5,810 s each on 16 vCPUs (AMD EPYC, Intel Xeon)."]}